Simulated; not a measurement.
{"fragment": "Al(CH3)2Cl", "formula": "AlC2H6Cl", "covered_by": "chd*, 3 in the cell, or 1.9 a nm²", "abbreviations": {"chd": "1,3-cyclohexadiene, C6H8"}, "face": "RuAl(100)", "about": "Part of a network of reactions for the thermal atomic layer deposition of RuAl on itself. The slab was cut from the crystal at rev-vdW-DF2's lattice (a = 2.993 Å), and is 8.8 Å thick, with its lowest 57% of atoms held and Al outermost. In rev-vdW-DF2 it had the lowest surface energy of 8 endings of 5 low-index faces that aren't polar, each in its smallest cell, at chemical potentials midway between those of the film's equilibria with its two neighbouring solids. In rev-vdW-DF2's tests of this slab with Cl, CO and an adatom, a finer k-mesh than the energies' moved an energy of adsorption by up to 0.02 eV (0.9%), a wider cell (where the site was the same) by 0.02 eV (0.9%), and more held layers by 0.02 eV (1.2%), where the percentages are of those energies' mean size.", "method": "Plane-wave PAW DFT in our DFT code. rev-vdW-DF2 made the structures and vibrations, from starts that learned potentials proposed, and r²SCAN+rVV10, optB88-vdW and RPBE are single points on those structures. optB88-vdW is close kin to rev-vdW-DF2, so their agreement shows little. RPBE has no dispersion, so it binds large fragments too weakly, to the slab and to each other. A star marks what is adsorbed. Energies are electronic, with no zero-point energy unless they say so. PET-MAD ran with D3 dispersion. The slab is Al72Ru54, with its lowest 72 atoms held, in a cell of 1.61 nm² by 27.5 Å, with a dipole correction. Its k-mesh is 2×2 shifted for structures and 3×3 for energies, which are extrapolated from a Gaussian smearing of 0.2 eV. Each energy had a search for lower electronic states. rev-vdW-DF2's also tested for a magnet, and the other methods have spin only where it found one. In a bond or a structure the slab's atoms are marked (s) and the layer's (l), and z is from the slab's highest atom under the layer alone. Atoms count as bonded within 1.22 times the sum of their covalent radii plus 0.1 Å, and hollows of different stacking aren't told apart. Wavenumbers are with the slab held still, so by the reduced mass the stretch of a bond to one of its atoms is too low, by up to about half where that atom is much the lighter. The layer is held still too, so the stretch of a heavy atom's bond to one of its light atoms can be several times too low. The layer's copies are spectators, and whatever the equation names is added to them. Every structure has that same count, which stay whole on the slab but are arranged anew, and its energy is taken against the layer alone, as its own search arranged it, which needn't be the lowest way. What is added can squeeze the spectators into the rest of a small cell, which can cost more than on a wide face at this coverage. Only a metal atom that is added, bare or in a complex, may bond to spectators, and not if one of its ligands is their like. Any other bond to one counts as another species, and so as another step. Whether such a layer would form, or last at a process's temperature, isn't tested here.", "the_layer_alone_in_rev-vdW-DF2": {"copies_by_their_bonds": {"C to 1 Al (×4)": 2, "C to 1 Al (×3)": 1}}, "known_errors": ["Against 9 binding energies of H, O and small molecules on Ru, Rh and Ir, derived from measurements, the mean absolute error was 0.33 eV (29% of the mean size) in rev-vdW-DF2, 0.49 (43%) in r²SCAN+rVV10, 0.33 (29%) in optB88-vdW and 0.29 (25%) in RPBE. In rev-vdW-DF2, all of them were too strong. RPBE's error is mostly that of NH₃ and two alkanes, which it binds too weakly or not at all. In rev-vdW-DF2, 7 differences between them of over 0.2 eV (0.61 on average) were 25% off, and 100% had the right sign. So rev-vdW-DF2 missed our pass mark (0.2 eV and 25%, with differences under 50% off and 85% right in sign). Trends between faces are barely tested. No measured case had a halogen, a precursor or a large ligand, or was on Mo or a compound.", "In all 26 whole reactions that were checked against tabulated enthalpies (of metal halides, carbonyls and RuO₄), all four methods put the way from the gaseous precursor to the film too far uphill, by a mean 1.6 to 1.9 eV a molecule (47% to 57% of the mean size). Their spread doesn't show this error, and how it's shared among the steps is unknown.", "That check is of clean faces. Among spectators only two values were checked, water's binding among O on Ru and CO's barrier to burning among O on Rh (with 0.44 of a layer, against the measured 0.5), and the mean absolute error was 0.18 eV (20% of the mean size) in rev-vdW-DF2, 0.33 (37%) in r²SCAN+rVV10, 0.18 (21%) in optB88-vdW and 0.27 (30%) in RPBE. These are too few for a pass.", "A lower arrangement may exist. A fragment that is no step's reactant has seldom had such a start.", "Of 161 random states and tops on covered faces, a search twice as long from another seed found one lower by over 0.1 eV for 29 (18%), by 1.12 eV at most, and only a higher one for 25. It found one for 1 of the 2 that had none.", "In 14 random cases with no spin in the narrower cells, VASP's r²SCAN+rVV10 gave the saddles' heights over their two ends within 0.008 eV of this program's on average (1.0% of their mean size), and 0.04 eV at worst."], "search": "The learned potential PET-MAD relaxed 56 starts, and then 32 changes to the lowest. The starts brought the free molecule down onto the layer or into a hole in it, or took its poses from the clean face, so a lower form may lie behind a barrier. Another learned potential relaxed the lowest again. DFT relaxed 4 of the proposed structures.", "reaction": "Al(CH3)2Cl(g) → Al(CH3)2Cl*", "its_energy_eV": {"covered": {"rev-vdW-DF2": -1.83, "r²SCAN+rVV10": -2.04, "optB88-vdW": -1.87, "RPBE": -0.48, "range": "1.56 eV, 100% of their mean size (0.21 eV without RPBE)", "signs": "agree"}, "clean": {"rev-vdW-DF2": -1.77, "r²SCAN+rVV10": -1.95, "optB88-vdW": -1.79, "RPBE": -0.88}}, "rise_from_the_clean_face_eV": {"rev-vdW-DF2": -0.05, "r²SCAN+rVV10": -0.08, "optB88-vdW": -0.08, "RPBE": 0.4, "range": "0.48 eV, 315% of their mean size (0.03 eV without RPBE)", "signs": "differ, but only by RPBE's"}, "entrance": "PET-MAD pressed the molecule through the layer onto the slab and lifted it off in several ways, and DFT relaxed only the highest point of the lowest one or two, with the height of its centre held and springs that keep its bonds from stretching far, which can raise it. A point whose layer then moved by over 0.8 Å is passed over, so the easiest way in may be lower. It lay 4.3 Å from the slab, and at -0.29 eV against the free molecule in rev-vdW-DF2. So no clear barrier over the gas was seen, but the potential may hide one further in.", "in_rev-vdW-DF2": {"bonded": "Al to 4 Al and 1 Ru; C to 1 Al; Cl to 1 Al", "bonded_on_the_clean_face": "Al to 4 Al and 1 Ru; C to 1 Al; Cl to 1 Al", "bonds_to_the_slab_Å": {"Al1–Al(s)": [2.6, 2.83, 2.84, 3.01], "Al1–Ru(s)": [2.6], "C6–Al(s)": [2.27], "Cl10–Al(s)": [2.4]}, "own_bonds_Å": {"Al1–C2": 1.99, "Al1–C6": 2.1, "Al1–Cl10": 2.34}, "bader_charge_e": -0.36, "bader_charges_e": {"Al1": 2.09, "C2": -0.69, "C6": -0.86, "Cl10": -0.88}, "work_function_eV": {"the_layer_alone": 3.58, "with_it": 3.71}, "to_the_nearest_spectators_Å": ["H7–H(l) 1.99", "Cl10–H(l) 2.81", "Cl10–H(l) 2.97"], "structure_Å": "Al1 0.00 0.00 1.45; C2 -1.16 -0.92 2.77; H3 -2.23 -0.97 2.51; H4 -1.08 -0.41 3.75; H5 -0.83 -1.96 2.91; C6 -0.06 1.98 2.16; H7 0.23 3.00 1.89; H8 0.63 1.73 2.98; H9 -1.08 2.05 2.58; Cl10 2.15 -0.44 2.24; Ru(s) 0.06 -0.18 -1.15; Al(s) 0.04 2.08 -0.10; Al(s) -2.22 -0.21 -0.31; Al(s) 0.08 -2.45 -0.31; Al(s) 2.33 -0.24 -0.15; H(l) 0.19 4.95 2.32; H(l) 4.42 -2.08 2.54; H(l) 4.45 1.33 1.60"}, "notes": ["Some of the clean face's values are from a cell of another width."], "run_times": ["a search for a fragment's layers with the learned potential PET-MAD (252 atoms): 9,763 s on 16 vCPUs (AMD EPYC).", "anneals by molecular dynamics, and relaxations with a learned potential, and not DFT (168 atoms): 52 s on one shared H100.", "relaxations with a learned potential, and not DFT, 2 runs (168 to 178 atoms): 2 s each on one shared H100.", "rev-vdW-DF2 relaxation of a slab in our DFT code, 8 runs (168 to 178 atoms): 242 to 621 s each on 16 vCPUs (AMD EPYC, Intel Xeon).", "rev-vdW-DF2 single point on a slab in our DFT code, with a search for lower electronic states, 5 runs (168 to 178 atoms): 46 to 492 s each on 16 vCPUs (AMD EPYC, Intel Xeon).", "a search for a fragment's poses with the learned potential PET-MAD (136 atoms): 870 s on 16 vCPUs (AMD EPYC).", "a search for a fragment's poses among spectators with the learned potential PET-MAD (178 atoms): 2,220 s on 16 vCPUs (Intel Xeon).", "r²SCAN+rVV10 single point on a slab in our DFT code, with a search for lower electronic states, 4 runs (168 to 178 atoms): 254 to 711 s each on 16 vCPUs (AMD EPYC, Intel Xeon).", "optB88-vdW single point on a slab in our DFT code, with a search for lower electronic states, 4 runs (168 to 178 atoms): 101 to 152 s each on 16 vCPUs (AMD EPYC, Intel Xeon).", "RPBE single point on a slab in our DFT code, with a search for lower electronic states, 4 runs (168 to 178 atoms): 74 to 191 s each on 16 vCPUs (AMD EPYC, Intel Xeon).", "rev-vdW-DF2 force constants of an adsorbate by finite differences in our DFT code, 2 runs (178 atoms): 814 to 1,104 s each on 16 vCPUs (AMD EPYC).", "rev-vdW-DF2 relaxation with a molecule's height held in our DFT code, with the learned potential PET-MAD choosing the steps, 2 runs (178 atoms): 151 to 430 s each on 16 vCPUs (AMD EPYC, Intel Xeon).", "a run of our DFT code that needed more memory (178 atoms): 401 s on 16 vCPUs (Intel Xeon).", "rev-vdW-DF2 single point on a slab in our DFT code, with a search for lower electronic states (178 atoms): 239 s on 32 vCPUs (AMD EPYC)."]}